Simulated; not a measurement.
{"formula": "CdGa2Se4", "space_group": "I-4", "property": "relaxed structure and formation energy", "method": {"name": "r²SCAN+rVV10", "program": "dft", "known_error": "On compounds with a large volume per atom in our tests, it missed measured formation enthalpies by 0.06 eV per atom and volumes by 1.7% on average. Its competing phases and elements may have used any of our builds. Put on one zero, their energies agreed within 0.13 meV per atom in nine of ten, but about one magnetic run in fifty ended in another state."}, "notes": ["The hull is built from a list of measured and predicted phases of these elements, in the same method. Most of those were relaxed by a learned potential and then loosely by DFT, which in a few left the potential's cell as it was.", "A label such as Ga1 counts that element's sites, in the structure's order.", "The formation energy is relative to hcp Cd, α-Ga and trigonal Se.", "The gap in r²SCAN+rVV10 is typically 20 to 30% too narrow, by our tests."], "values": {"formation_energy_eV_per_atom": -0.733, "energy_above_hull_meV_per_atom": 0, "cohesive_energy_eV_per_atom": 3.33, "band_gap_eV": 1.96, "gap_is_direct": true, "least_direct_gap_eV": 1.96, "density_g_per_cm3": 5.28, "volume_Å3_per_atom": 25.5, "magnetic_order": "none", "dimensions_of_bonding": 3, "is_polar": false, "nearest_neighbours_Å": {"Ga–Se": 2.41, "Cd–Se": 2.64}, "neighbours": {"Cd": "4 Se at 2.64 Å [CdSe₄ tetrahedron]", "Ga1": "4 Se at 2.41 Å [GaSe₄ tetrahedron, angles 104 to 112°]", "Ga2": "4 Se at 2.42 Å [GaSe₄ tetrahedron, angles 104 to 121°]", "Se": "2 Ga at 2.41 and 2.42 Å and 1 Cd at 2.64 Å"}, "shortest_distances_of_other_pairs_Å": {"Cd–Ga": 3.94, "Ga–Ga": 3.94}, "lowest_mixture_of_other_formulas": [{"formula": "Cd2Ga2Se5", "space_group": "P2_1", "share_of_atoms": 0.514, "formation_energy_eV_per_atom": -0.727, "structure_is_from": "the Materials Project"}, {"formula": "CdGa6Se10", "space_group": "C2", "share_of_atoms": 0.486, "formation_energy_eV_per_atom": -0.704, "structure_is_by_analogy": true}], "energy_above_that_mixture_meV_per_atom": -18}, "measured": ["Measured at an unlisted temperature: a = 5.743 Å and c = 10.730 Å (Hahn et al., Zeitschrift für anorganische und allgemeine Chemie 279, 241, 1955; COD 1537373). The relaxed volume is 0.9% larger. In the measured cell, the relaxed fractional coordinates put every atom within 0.18 Å of its measured place. One Cd atom's 4 nearest Se in the measured crystal lie at a mean of 2.50 Å, and in the relaxed one the same atoms lie at a mean of 2.64 Å. Either the calculation or the measurement may be at fault, since published coordinates are often much less sure than the cell.", "The measured band gap is 2.43 eV, at an unstated temperature, taken here to be of the form with space group I-4 (quoted by Kim et al., Scientific Data, 2020).", "The measured bulk modulus is 41.5 GPa (quoted by Gomis et al., Journal of Applied Physics, 2013).", "The measured highest Raman-active phonon that isn't an LO mode is 257 cm⁻¹, at room temperature, by Raman scattering, on a single crystal (Gomis et al., Journal of Applied Physics, 2012).", "A measured gap includes the effects of vibrations and of spin–orbit coupling, which usually narrow it, and an optical one is lower again by the exciton's binding. Where the gap is indirect, a value that isn't said to be direct or indirect may be the lowest direct gap.", "Measured: band gap 2.43 eV (defect chalcopyrite, 298 K).", "Measured: density 5.32 g/cm³ (defect chalcopyrite).", "Measured: smallest direct gap 2.5 eV (photoconductivity).", "Measured: smallest direct gap 2.32 eV (thiogallate, 300 K, allowed transition, optical).", "Measured: smallest direct gap 2.43 eV (direct, optical absorption).", "Measured: volume 25.28 Å³/atom (diffraction)."], "structure": {"cell": {"a": 5.764, "c": 10.745}, "sites": [["Cd", "2a", 0, 0, 0], ["Ga", "2b", 0, 0, 0.5], ["Ga", "2c", 0, 0.5, 0.25], ["Se", "8g", 0.2399, 0.2251, 0.3611]], "relaxed_in": "r²SCAN+rVV10", "before_relaxation": {"source": "a measured one from the Crystallography Open Database", "space_group": "I-4", "cell": {"a": 5.743, "c": 10.73}, "sites": [["Cd", "2a", 0, 0, 0], ["Ga", "2b", 0, 0, 0.5], ["Ga", "2c", 0, 0.5, 0.25], ["Se", "8g", 0.24, 0.25, 0.37]]}}, "notes_on_the_results": {"notes": ["DFT reaches this structure both by itself and after a learned potential has taken the relaxation's first steps. No distortion of lower symmetry was looked for, except any that an order of spins or orbitals brings, so the crystal may be unstable against one.", "Through its 4 Se, Cd shares corners with 8 Ga. Through its 4 Se, each Ga shares corners with 4 Cd and 4 Ga (Ga–Se–Ga 109°).", "Only estimates put some other structures of this formula higher, so one may still be lower. They rest partly on a stored DFT result in the DFT code's r²SCAN+D4, shifted by a fit to the scale of the DFT code's r²SCAN+rVV10, and partly on a structure that a learned potential relaxed, and DFT didn't. The nearest are in space groups I-42m and P-42m, and are estimated to lie about 15 and 20 meV per atom higher.", "The relaxed crystal is itself among the listed phases, one from the Materials Project, and the Materials Project or the COD lists a sample in its space group.", "No moments survive from a start with parallel spins.", "The band gap is direct, at Γ."]}, "run_times": {"relaxation_and_ground_state": ["r²SCAN+rVV10 single point, 3 runs (7 atoms): from 13 s to 14 s (both of those: 4×4×4 k-mesh, spin-polarised) on 4 vCPUs (AMD EPYC), summing to 40 s.", "r²SCAN+rVV10 relaxation, 2 runs (7 atoms): 10 s (32 k-points, 4 steps) and 14 s (4×4×4 k-mesh, 5 steps) on 4 vCPUs (AMD EPYC).", "r²SCAN+rVV10 single point with band energies, 2 runs (7 atoms, 4×4×4 k-mesh): 6 s (bands at 3 k-points) and 14 s (bands at 62 k-points) on 4 vCPUs (AMD EPYC).", "Together these used 5.6 vCPU-minutes."]}}